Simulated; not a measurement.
{"formula": "WMoSe3S", "space_group": "P3m1", "property": "band gap under pressure", "method": {"name": "r²SCAN+rVV10, from cells of slightly less and more volume with the shape and atoms relaxed, at 0 K", "program": "dft", "known_error": "In our tests of r²SCAN on nine mostly stiff crystals without moments, the gap's dE/d ln V was on average 1.0 eV from the measured one and its dE/dP 7 meV per GPa, though a soft crystal's error per GPa can be many times that."}, "notes": ["Its molecules, chains or layers are only weakly bound to one another, so the modulus, and any slope per GPa, is rough.", "The slopes leave out spin–orbit coupling, which can change them."], "caution": "Some of these results are doubtful; see the notes after them.", "values": {"gap_slope_with_pressure_meV_per_GPa": -15.6, "gap_slope_with_log_volume_eV": 0.62, "least_direct_gap_slope_with_log_volume_eV": -1.47, "hydrostatic_bulk_modulus_GPa": 39.5}, "structure": {"cell": {"a": 3.269, "c": 25.915}, "sites": [["W", "1a", 0, 0, 0], ["W", "1b", "1/3", "2/3", 0.2548], ["Mo", "1a", 0, 0, 0.5003], ["Mo", "1b", "1/3", "2/3", 0.7456], ["Se", "1a", 0, 0, 0.1901], ["Se", "1a", 0, 0, 0.3195], ["Se", "1a", 0, 0, 0.6812], ["Se", "1a", 0, 0, 0.8101], ["Se", "1b", "1/3", "2/3", 0.0647], ["Se", "1b", "1/3", "2/3", 0.9353], ["S", "1b", "1/3", "2/3", 0.4414], ["S", "1b", "1/3", "2/3", 0.5593]], "relaxed_in": "r²SCAN+rVV10", "starting_structure": "a calculated one from the Alexandria database"}, "ground_state": {"method": "r²SCAN+rVV10", "program": "dft", "energy_above_hull_meV_per_atom": 26, "band_gap_eV": 0.36, "band_gap_with_spin_orbit_eV": 0.3, "magnetic_order": "none"}, "notes_on_the_results": {"notes": ["With 1% less and more volume (steps of 0.01 in ln V), and the shape and atoms relaxed, the pressure changes by +0.42 and −0.37 GPa, which is a bulk modulus of 39.5 GPa. Each 1% of volume changes a by 0.12% and c by 0.77%.", "The r²SCAN+rVV10 gap changes by −7 meV when squeezed and by +5 meV when stretched, so dE/d ln V is 0.62 eV and dE/dP is −15.6 meV per GPa.", "The least direct gap changes by +14 meV when squeezed and by −15 meV when stretched, so its dE/d ln V is −1.47 eV and its dE/dP is 37.1 meV per GPa.", "A slope of under 1 eV in the volume is within the method's error, so even its sign is unsure.", "The remaining notes are on the crystal's structure and ground state.", "The crystal's relaxation moved far from the starting structure.", "In r²SCAN+rVV10, a gap as narrow as this crystal's is often half the real one, or less."]}, "run_times": {"this_property": ["r²SCAN+rVV10 relaxation in a fixed cell, 5 runs (12 atoms, 225 k-points): from 6 s (1 step) to 34 s (4 steps) on 16 vCPUs, summing to 93 s.", "r²SCAN+rVV10 single point with band energies, 3 runs (12 atoms, 144 k-points, bands at 27 k-points): 36 to 37 s each on 4 vCPUs (Intel Xeon), summing to 1.8 min.", "Together these used 32 vCPU-minutes."]}}